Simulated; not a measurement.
{"formula": "Ba4SiAs4", "space_group": "P-43n", "property": "band gap", "method": {"name": "HSE06, without phonons or spin–orbit coupling, but for the values that name the coupling", "program": "dft", "known_error": "In our tests on 150 semiconductors to which it gave 1 to 4 eV, HSE06 missed the measured gap by 0.3 eV on average, and was up to about 1 eV too narrow in ionic ones."}, "notes": ["HSE06's band edges were sought on its k-mesh, at points where the ground state's bands lie at or near their edges, and where its own levels pointed to a narrower gap. So a place that symmetry doesn't fix is usually taken from those bands, and is only rough.", "In our tests on 16 gaps under 4 eV, HSE06 with the coupling was 0.2 eV narrower than measured on average, and it can be 1 eV narrower in an ionic crystal.", "Coordinates of k are in the reciprocal axes of the conventional cell."], "structure": {"cell": {"a": 13.325}, "sites": [["Ba", "8e", 0.145, 0.145, 0.145], ["Ba", "24i", 0.0949, 0.3551, 0.8678], ["Si", "2a", 0, 0, 0], ["Si", "6c", 0.25, 0.5, 0], ["As", "8e", 0.3961, 0.3961, 0.3961], ["As", "24i", 0.1029, 0.3483, 0.6115]], "relaxed_in": "r²SCAN+rVV10", "starting_structure": "a measured one from the Crystallography Open Database"}, "values": {"band_gap_eV": 1.6, "gap_type": "indirect, but nearly direct", "valence_top_at": "near k = (0.13, 0.13, 0)", "conduction_bottom_at": "Γ", "least_direct_gap_eV": 1.61, "least_direct_gap_at": "Γ", "band_gap_with_spin_orbit_eV": 1.55}, "ground_state": {"method": "r²SCAN+rVV10", "program": "dft", "energy_above_hull_meV_per_atom": 0, "band_gap_eV": 1.24, "magnetic_order": "none"}, "notes_on_the_results": {"notes": ["At their nearest, the two edges' k-points lie 0.09 Å⁻¹ apart.", "The gap with spin–orbit coupling is HSE06's, less the 0.05 eV that the coupling takes from the gap in r²SCAN on this structure."]}, "run_times": {"this_property": ["HSE06 single point with band energies (72 atoms, 4 k-points, bands at 1 k-point): 1.7 min on 32 vCPUs (Intel Xeon).", "r²SCAN single point (72 atoms, 4 k-points): 43 s on 4 vCPUs (AMD EPYC).", "r²SCAN single point (72 atoms, 3×3×3 k-mesh): 42 s on 16 vCPUs (AMD EPYC).", "r²SCAN single point with band energies, 3 runs (72 atoms, 4 k-points): from 34 s (bands at 7 k-points) to 71 s (bands at 11 k-points) on 16 vCPUs (AMD EPYC), summing to 2.8 min.", "r²SCAN+SOC single point with band energies (72 atoms, 4 k-points, with a search for the band edges over many further k-points): 23 min on 16 vCPUs (AMD EPYC).", "Together these used 8.1 vCPU-hours.", "Of these, the runs added for a study of the band edges with spin–orbit coupling (methods run: r²SCAN, r²SCAN+SOC) used 7.2 vCPU-hours.", "A calculation may also rest on runs that weren't added for it."]}}